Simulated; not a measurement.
{"formula": "AgCoPaO4", "space_group": "Imma", "property": "relaxed structure and formation energy", "method": {"name": "r²SCAN+U (U = 2.3 eV on Co)", "program": "dft", "known_error": "On oxides and halides with a U in our tests, it missed measured formation enthalpies by 0.03 eV per atom and volumes by 1% on average."}, "notes": ["A learned potential took the relaxation's first steps, and DFT finished it. No distortion of lower symmetry was looked for, except any that an order of spins or orbitals brings, so the crystal may be unstable against one.", "The values with spin–orbit coupling rest on a further run, with no atom moved and the spins started along c. All the others leave it out. With Pa to Cm we haven't tested the coupling's effect on the formation energy against measurement, and it can differ much between functionals and between programs.", "The hull is built from a list of measured and predicted phases of these elements, in the same method. Most of those were relaxed by a learned potential and then loosely by DFT, which in a few left the potential's cell as it was.", "The energies of the metals with a U, and of O₂, F₂ and Cl₂, each have a shift that is fitted to measured formation enthalpies.", "A label such as O1 counts that element's sites, in the structure's order.", "The formation energy is relative to fcc Ag, Co's fitted energy, tetragonal Pa and O₂'s fitted energy.", "Our list of phases has no other structure of this formula, so none was compared.", "Few compounds of Pa have been made, so a missing competing phase is likelier than usual.", "Protactinium has no stable isotope, so this crystal is radioactive.", "Its gap is called direct or indirect in the zone of the magnetic cell, which is twice as large as the crystal's primitive cell and folds its bands.", "In our tests on oxides, the gap in r²SCAN with a U missed measured ones by 0.5 eV on average, and was about as often too wide as too narrow.", "r²SCAN+U can choose the wrong magnetic order, or give one to a crystal that really has none."], "caution": "Some of these results are doubtful; see the notes after them.", "structure": {"cell": {"a": 6.079, "b": 7.135, "c": 9.083}, "sites": [["Ag", "4e", 0, 0.25, 0.6742], ["Co", "4c", 0.25, 0.25, 0.25], ["Pa", "4a", 0, 0, 0], ["O", "8h", 0, 0.0475, 0.2323], ["O", "8i", 0.2186, 0.25, 0.0074]], "relaxed_in": "r²SCAN+U (U = 2.3 eV on Co)", "before_relaxation": {"source": "a calculated one from the Alexandria database", "space_group": "Imma", "cell": {"a": 6.171, "b": 7.159, "c": 9.168}, "sites": [["Ag", "4e", 0, 0.25, 0.673], ["Co", "4c", 0.25, 0.25, 0.25], ["Pa", "4a", 0, 0, 0], ["O", "8h", 0, 0.0486, 0.2316], ["O", "8i", 0.2164, 0.25, 0.0068]]}}, "values": {"formation_energy_eV_per_atom": -2.282, "energy_above_hull_meV_per_atom": 156, "band_gap_eV": 2.33, "gap_is_direct": false, "least_direct_gap_eV": 2.43, "density_g_per_cm3": 7.79, "volume_Å3_per_atom": 14.07, "magnetic_order": "antiferromagnetic", "kind_of_order_is_decided_in_this_method": true, "net_moment_μB_per_formula_unit": 0.0, "formation_energy_with_spin_orbit_eV_per_atom": -2.295, "band_gap_with_spin_orbit_eV": 2.29, "dimensions_of_bonding": 3, "is_polar": false, "nearest_neighbours_Å": {"Co–O": 2.1, "Pa–O": 2.14, "Ag–O": 2.29}, "neighbours": {"Ag": "4 O (2 at 2.29 and 2 at 2.38 Å) [AgO₄, with angles of 92, 105 and 136°]", "Co": "6 O (4 at 2.10 and 2 at 2.21 Å) [CoO₆ octahedron, angles 82 to 98°]", "Pa": "6 O (2 at 2.14 and 4 at 2.23 Å) [PaO₆ octahedron, angles 73 to 107°]", "O1": "2 Co at 2.10 Å, 1 Pa at 2.14 Å and 1 Ag at 2.29 Å", "O2": "1 Co at 2.21 Å, 2 Pa at 2.23 Å and 1 Ag at 2.38 Å"}, "shortest_distances_of_other_pairs_Å": {"Co–Co": 3.04, "Co–Pa": 3.26, "Ag–Ag": 3.34, "Ag–Pa": 3.45, "Pa–Pa": 3.57, "Ag–Co": 3.94}, "lowest_mixture_of_other_formulas": [{"formula": "Pa2O5", "space_group": "R-3m", "share_of_atoms": 0.5, "formation_energy_eV_per_atom": -3.954, "structure_is_from": "our own calculations"}, {"formula": "Co3O4", "space_group": "Fd-3m", "share_of_atoms": 0.25, "formation_energy_eV_per_atom": -1.309, "structure_is_from": "the Materials Project"}, {"formula": "AgCoO2", "space_group": "P6_3/mmc", "share_of_atoms": 0.143, "formation_energy_eV_per_atom": -0.935, "structure_is_from": "the Materials Project"}, {"formula": "Ag", "share_of_atoms": 0.107}], "energy_above_that_mixture_meV_per_atom": 156}, "notes_on_the_results": {"notes": ["Through its 4 O, Ag shares corners with 6 Co and 6 Pa. Through its 6 O, Co shares edges with 2 Co and 4 Pa, and corners with 6 Ag. Through its 6 O, Pa shares edges with 4 Co and 2 Pa, and corners with 6 Ag.", "Occupations of the d shells' natural orbitals, out of 1 for each spin, with U = 2.3 eV on Co: Co, majority 1.00 × 3, 0.99 × 2 and minority 0.99, 0.98, 0.14, 0.12, 0.04.", "The electrons with a U may settle in several states, and this is the lowest that a search found in this cell."]}, "run_times": {"relaxation_and_ground_state": ["The learned potential PET-OMat, first guess at the structure, which DFT may not use (14 atoms): 7 s on 4 vCPUs (AMD EPYC).", "r²SCAN+U single point, 11 runs: from 25 s (14 atoms, 48 k-points, light settings) to 1.9 min (28 atoms, 24 k-points, spin-polarised, light settings) on 4 vCPUs (Intel Xeon), summing to 11 min.", "r²SCAN+U single point, 6 runs (spin-polarised): from 12 s (28 atoms, 24 k-points, light settings) to 86 s (28 atoms, 96 k-points) on 16 vCPUs, summing to 5.0 min.", "r²SCAN+U search for the lowest filling of the orbitals, 2 runs (spin-polarised, light settings): 52 s (28 atoms, 8 k-points) and 2.4 min (14 atoms, 16 k-points) on 4 vCPUs (Intel Xeon).", "r²SCAN+U relaxation (14 atoms, 48 k-points, spin-polarised, 8 steps): 78 s on 16 vCPUs (Intel Xeon).", "r²SCAN+U single point with band energies, 3 runs (28 atoms, spin-polarised): from 45 s (24 k-points, bands at 13 k-points) to 1.7 min (96 k-points, bands at 53 k-points) on 16 vCPUs (Intel Xeon), summing to 3.4 min.", "r²SCAN+U+SOC single point with band energies (28 atoms, 24 k-points, bands at 13 k-points): 5.7 min on 16 vCPUs (Intel Xeon).", "Together these used 5.0 vCPU-hours."]}}